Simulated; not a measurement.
{"formula": "RbCaVBr6", "space_group": "P312", "property": "magnetic ordering temperature, exchange couplings and magnons", "method": {"name": "r²SCAN+U+rVV10 (U = 1 eV on V) fit to collinear orders' energies, with a classical Monte Carlo", "program": "The DFT code and UppASD 6.0.2", "known_error": "On oxides and fluorides with a U it was mostly too low, and came within a quarter of the measured ordering temperature for 7 of 9 in our first test but only 1 of 11 in a second, where it gave 0.1 to 2 times the measured one, and it was far too high for a ferromagnetic iodide."}, "notes": ["These values belong to the calculated collinear order, which may well not be the real one, and another order would have others.", "The couplings are from the energies of collinear orders, with the relaxed crystal held. 10 runs were made, in cells of up to 36 atoms. The k-meshes have 9 to 32 points.", "The Curie–Weiss temperature is much rougher than an ordering temperature, and can have the wrong sign where couplings compete.", "A coupling's neighbours are the number of such pairs that an atom of its first site has, on average.", "With the same couplings, quantum spins S would have mean-field and Curie–Weiss temperatures (S + 1)/S times as large as these classical ones.", "With a U the couplings and magnons may still be too strong. Classical spins order too low, which can hide that in the temperature.", "The remaining notes are on the crystal's structure and ground state.", "In our tests on five chlorides and bromides, the gap in r²SCAN with a U was up to 1.5 eV too narrow.", "r²SCAN+U+rVV10 can choose the wrong magnetic order, or give one to a crystal that really has none."], "caution": "The crystal's structure or ground state is in some doubt; see the notes after the results.", "structure": {"cell": {"a": 7.074, "c": 7.314}, "sites": [["Rb", "1a", 0, 0, 0], ["Ca", "1d", "1/3", "2/3", 0.5], ["V", "1f", "2/3", "1/3", 0.5], ["Br", "6l", 0.3795, 0.0332, 0.705]], "relaxed_in": "r²SCAN+U+rVV10 (U = 1 eV on V)", "starting_structure": "a calculated one from the Alexandria database"}, "values": {"curie_temperature_K": 0.4, "mean_field_temperature_K": 0.58, "curie_weiss_temperature_K": 0.58, "model_keeps_the_order": true, "magnon_bandwidth_meV": 0.23, "spin_wave_stiffness_meV_Å2": 1.0, "exchange_stiffness_pJ_per_m": 0.0, "mean_spins_with_what_they_induce_μB": {"V": 2.0}, "chief_couplings": [{"pair": "V–V", "distance_Å": 7.07, "neighbours": 6, "J_meV": 0.02}, {"pair": "V–V", "distance_Å": 7.31, "neighbours": 2, "J_meV": 0.01}]}, "ground_state": {"method": "r²SCAN+U+rVV10", "program": "dft", "energy_above_hull_meV_per_atom": 48, "magnetic_order": "ferromagnetic", "kind_of_order_is_decided_in_this_method": false}, "notes_on_the_results": {"notes": ["They are fitted to E = −Σ J e·e over pairs of unit vectors, so a positive J favours parallel spins. There are 2 couplings, out to 7.3 Å, which take in those of longer bonds. The fit misses the energies by 0.00 meV per spin, where those energies span 0.11 meV per spin.", "All of one atom's couplings add up to: V +0.15 meV.", "In the model this order is stable against every small turn, so no spiral, canting or other order lies lower.", "The magnons are from linear spin-wave theory without anisotropy. Their stiffness is the geometric mean of three principal values that run from 0.35 to 1.7 meV Å².", "The remaining notes are on the crystal's structure and ground state.", "The magnetic order is undecided, since the lowest states are too close to rank with confidence. The spins lie 7.1 Å or more apart and hardly couple, so they would be paramagnetic at all but the lowest temperatures.", "The gap depends on the order: in r²SCAN+U+rVV10 and on the same k-points, another state, with opposed spins and no net moment, has a gap that is 0.06 eV wider."]}, "run_times": {"this_property": ["r²SCAN+U+rVV10 single point, 10 runs (spin-polarised): from 13 s (18 atoms, 32 k-points) to 46 s (36 atoms, 12 k-points) on 16 vCPUs (Intel Xeon), summing to 3.7 min.", "UppASD, classical Heisenberg Monte Carlo temperature scan with the model's ground state and spin waves (1 spin and 4 couplings per cell, supercells of some thousands of spins): 19 s on 16 vCPUs (AMD EPYC).", "Together these used 64 vCPU-minutes."]}}